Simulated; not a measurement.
{"material": "amorphous Al₅₀Ba₂₄Si₁₈La₈ oxynitride with 22% N", "nominal_atomic_percent": {"Al": 21.51, "Ba": 10.33, "La": 3.44, "N": 12.53, "O": 44.44, "Si": 7.74}, "how_its_cells_were_made": "The learned potential PET-MAD-S 1.6 cooled 6 melts of about 99 atoms (starting temperature 3800 to 4200 K) at 84 to 91 K/ps, with its pressure corrected to DFT's, to 45% of their starting temperature, and then to 300 K in a few ps. VASP, in r²SCAN+rVV10 without spin, then relaxed each glass's atoms and volume at 0 K. Springs kept the hot anions from pairing. So fast a quench leaves more disorder than a real glass has, and the composition may really crystallise or unmix.", "cell": "Number 6 of 6. One cell's values scatter about the glass's.", "atoms_in_the_cell": {"Al": 21, "Ba": 10, "La": 3, "N": 12, "O": 44, "Si": 8}, "structure": {"method": "A learned potential's quench, last relaxed in r²SCAN+rVV10 by our DFT code.", "cubic_cell_side_angstrom": 11.225, "positions_angstrom": {"Al": [[1.94, 4.46, 8.91], [7.16, 7.6, 1.07], [9.58, 8.25, 2.82], [10.01, 7.14, 0.19], [3.1, 0.8, 1.67], [0.89, 1.46, 10.43], [9.67, 4.9, 9.2], [4.94, 9.84, 0.22], [10.81, 3.0, 7.87], [7.6, 9.47, 10.26], [5.74, 2.46, 9.73], [10.29, 3.41, 4.81], [7.32, 2.98, 4.71], [8.76, 11.09, 2.51], [7.66, 4.23, 7.73], [10.22, 10.06, 0.05], [0.01, 5.63, 2.8], [8.99, 9.06, 6.02], [4.32, 10.8, 8.61], [8.4, 7.53, 8.73], [1.85, 1.99, 4.46]], "Ba": [[7.7, 0.77, 7.84], [1.99, 8.4, 0.86], [4.41, 4.31, 6.37], [1.2, 10.08, 4.68], [0.02, 6.36, 6.22], [5.49, 9.67, 3.67], [3.18, 3.99, 1.59], [5.45, 5.97, 9.73], [7.48, 6.26, 4.54], [11.18, 10.1, 8.31]], "La": [[3.22, 7.87, 7.47], [11.07, 1.77, 1.95], [7.26, 3.5, 1.14]], "N": [[0.55, 1.6, 8.6], [8.92, 10.8, 10.18], [8.92, 2.16, 4.97], [10.67, 7.12, 1.93], [6.6, 10.59, 0.14], [8.55, 1.24, 1.37], [10.12, 5.37, 10.87], [5.42, 8.29, 1.15], [9.5, 10.8, 6.24], [8.29, 7.77, 10.83], [7.09, 8.83, 8.64], [8.27, 5.77, 8.45]], "O": [[7.25, 4.18, 6.04], [10.23, 0.23, 3.61], [0.15, 4.61, 8.56], [3.98, 0.22, 4.54], [6.31, 5.94, 1.26], [2.73, 0.17, 8.13], [0.32, 11.21, 0.03], [4.1, 9.57, 9.87], [3.67, 6.29, 0.59], [4.98, 9.77, 7.23], [2.75, 8.37, 3.51], [9.12, 3.28, 8.37], [9.65, 9.75, 1.75], [1.88, 0.91, 2.99], [5.28, 3.51, 11.06], [11.03, 3.66, 6.32], [7.19, 8.79, 5.9], [2.65, 3.03, 7.98], [10.94, 8.54, 10.67], [3.66, 10.46, 1.27], [9.77, 8.29, 4.6], [2.23, 1.72, 0.4], [10.96, 2.76, 10.94], [0.35, 4.27, 1.67], [1.67, 4.5, 10.65], [7.86, 7.93, 2.63], [5.83, 2.1, 4.87], [9.54, 8.11, 7.45], [5.5, 7.17, 7.1], [3.11, 6.5, 5.48], [1.65, 1.31, 6.06], [1.3, 8.58, 6.76], [3.37, 2.86, 4.41], [7.33, 1.9, 10.36], [6.17, 3.62, 8.45], [10.12, 5.05, 4.09], [7.17, 3.96, 3.28], [4.53, 1.71, 2.4], [3.0, 5.74, 8.41], [5.23, 1.01, 8.92], [0.44, 2.82, 3.91], [4.41, 6.38, 3.13], [1.71, 5.9, 3.34], [7.84, 10.99, 3.99]], "Si": [[1.97, 1.53, 7.65], [6.21, 8.65, 7.24], [0.15, 4.32, 0.04], [4.5, 1.66, 4.06], [9.15, 0.48, 4.87], [4.87, 6.76, 1.55], [7.85, 0.55, 11.18], [2.94, 6.82, 3.9]]}}, "density": {"method": "The volume that VASP's r²SCAN+rVV10 gave after the learned potential's quench.", "known_error": "It was 4% from the measured density (root mean square) in 45 oxide glasses and dense films.", "g_per_cm3": 4.05}, "thermal_conductivity": {"method": "Calculated by the harmonic theory of Allen and Feldman, in r²SCAN+rVV10 without spin, by our plane-wave PAW DFT code. That relaxed the cell's atoms again at its volume, to 0.003 eV/Å, and found its force constants by perturbation theory, at 500 eV and Γ. They were interpolated to 4×4×4 wavevectors, with the long-ranged forces of the Born charges. A mode's diffusivity sums its couplings to the others by the heat flux, and we gave that sum's delta function a Gaussian's standard deviation of 1.3 meV, which is four spacings of the lower half of the modes. The modes have Bose–Einstein statistics, and the structure is frozen at every temperature. Anharmonicity, the long free paths of sound waves, any electrons' heat and a film's interfaces are left out.", "known_error": "It usually reads low, and it failed its check on films. For about 55 bulk oxide glasses at room temperature, it gave a median 0.8 of the measured value, and 0.65 to 1.1 for eight in ten. About a quarter of those were measured as diffusivities, which we multiplied by our own heat capacities. For 19 oxide and nitride films the median was 0.8 too, but that range was 0.5 to 1.6, and it predicted the changes between one laboratory's films no better than assuming none. In–Zn and In–Ga–Zn oxides read 0.45 to 0.75, and no oxide of Hf or Zr could be checked. Other temperatures are nearly unchecked, and the cold values can be much lower still, as Si₃N₄'s was at 100 K.", "at_300_k_w_per_m_k": 0.727, "along_x_y_and_z_at_300_k_w_per_m_k": [0.702, 0.723, 0.757], "by_temperature_w_per_m_k": {"100 K": 0.348, "150 K": 0.495, "200 K": 0.6, "250 K": 0.674, "300 K": 0.727, "400 K": 0.796, "500 K": 0.836, "600 K": 0.86}}, "dielectric_response": {"method": "Perturbation theory in r²SCAN+rVV10 by our DFT code, on a shifted 2×2×2 mesh, with the ions' part from the harmonic modes at Γ. One soft mode can dominate that part in a cell.", "known_error": "These weren't themselves checked against measurements. In 356 oxide cells both constants were a median 2% above those of a method in VASP, whose static constant erred by about 25% against measured oxides. That one was 1.6 to 1.8 times too high for five of nine films with much La or Zr, and only 0.4 to 0.6 of the four highest measured constants, those of Nb₂O₅, SrTa₂O₆, LaLuO₃ and a bismuth borate.", "electronic_dielectric_constant": 3.23, "static_dielectric_constant": 12.6, "mean_born_charges_e": {"Al": 2.54, "Ba": 2.7, "La": 3.89, "N": -2.27, "O": -2.01, "Si": 2.94}}, "run_times": ["r²SCAN+rVV10 relaxation, perturbation theory with a field and Allen–Feldman sums in our DFT code (98 atoms): 384 s on 16 vCPUs (AMD EPYC)."]}